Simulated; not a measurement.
{"formula": "C4H14F5N2Sc", "space_group": "Ibam", "property": "dielectric response", "method": {"name": "r²SCAN perturbation theory for the field, and r²SCAN+rVV10 finite displacements for the vibrations, at 0 K", "program": "dft", "known_error": "In our tests against measurements, in r²SCAN, electronic permittivities under 5, in transition metals' compounds, were typically 10% off (4 crystals), and static ones under 20 were 4% off (85, mostly measured at room temperature), but no tested crystal was molecular or hydrogen-bonded."}, "notes": ["Harmonic stretches of bonds to H lie several per cent above the real ones.", "Any group that turns in the real crystal, and would add to the static permittivity, is held here in one orientation.", "The indices and the reflectance, at normal incidence, hold well below the gap and above the vibrations, and the polarisability is by Clausius and Mossotti's relation. A single permittivity is a mean over directions, and the single index and the reflectance follow from the mean electronic permittivity. The principal indices are listed lowest first, and the birefringence is their spread.", "Tensors have x along a and y in the plane of a and b, and a Born tensor is that of the atom at its site's listed position, with a row for each direction of the field. An element's sites are numbered in the structure's order.", "The listed frequencies are harmonic, at Γ and transverse, with each degenerate set given once. Stability away from Γ wasn't calculated.", "The remaining notes are on the crystal's structure and ground state.", "The gap in r²SCAN+rVV10 is typically 20 to 30% too narrow, by our tests."], "structure": {"cell": {"a": 9.098, "b": 11.274, "c": 8.245}, "sites": [["N", "8j", 0.2127, 0.2837, 0], ["H", "8j", 0.2041, 0.1936, 0], ["H", "16k", 0.0066, 0.3046, 0.1075], ["H", "16k", 0.1386, 0.5, 0.1065], ["H", "16k", 0.2309, 0.1887, 0.3967], ["Sc", "4a", 0, 0, 0.25], ["C", "8j", 0.064, 0.3373, 0], ["C", "8j", 0.0757, 0.4714, 0], ["F", "4c", 0, 0, 0], ["F", "16k", 0.1551, 0.1258, 0.2412]], "relaxed_in": "r²SCAN+rVV10", "starting_structure": "a measured one from the Crystallography Open Database"}, "values": {"static_permittivity": 5.96, "electronic_permittivity": 2.3, "ionic_permittivity": 3.66, "refractive_index": 1.52, "principal_refractive_indices": [1.505, 1.523, 1.523], "birefringence": 0.018, "reflectance_below_the_gap": 0.042, "electronic_polarisability_Å3_per_formula_unit": 15.3, "static_permittivity_tensor": [[5.92, 0, 0], [0, 5.11, 0], [0, 0, 6.85]], "electronic_permittivity_tensor": [[2.32, 0, 0], [0, 2.32, 0], [0, 0, 2.27]], "born_charges_e": [{"site": "N", "mean": -0.68, "tensor": [[-0.71, -0.02, 0], [0.02, -0.57, 0], [0, 0, -0.75]]}, {"site": "H1", "mean": 0.38, "tensor": [[0.24, 0.04, 0], [0.08, 0.45, 0], [0, 0, 0.45]]}, {"site": "H2", "mean": 0.01, "tensor": [[-0.01, 0, 0.11], [0, 0.06, 0.06], [0.07, 0.03, -0.02]]}, {"site": "H3", "mean": 0.01, "tensor": [[0.05, 0, -0.08], [0, 0.01, -0.05], [-0.05, -0.04, -0.02]]}, {"site": "H4", "mean": 0.57, "tensor": [[0.49, 0.22, 0.46], [0.16, 0.4, 0.25], [0.33, 0.24, 0.82]]}, {"site": "Sc", "mean": 3.68, "tensor": [[3.77, 0, 0], [0, 3.67, 0], [0, 0, 3.59]]}, {"site": "C1", "mean": 0.42, "tensor": [[0.6, -0.19, 0], [-0.19, 0.41, 0], [0, 0, 0.26]]}, {"site": "C2", "mean": 0.05, "tensor": [[0.03, 0.05, 0], [-0.03, -0.04, 0], [0, 0, 0.14]]}, {"site": "F1", "mean": -1.27, "tensor": [[-0.75, -0.01, 0], [-0.02, -0.74, 0], [0, 0, -2.33]]}, {"site": "F2", "mean": -1.28, "tensor": [[-1.36, -0.54, -0.2], [-0.48, -1.33, -0.02], [-0.16, -0.15, -1.15]]}], "infrared_active_frequencies_cm-1": [53, 58, 84, 98, 101, 104, 122, 126, 138, 153, 155, 180, 189, 194, 252, 253, 262, 317, 323, 373, 412, 438, 458, 459, 521, 521, 757, 923, 957, 958, 1062, 1064, 1078, 1157, 1159, 1311, 1319, 1321, 1353, 1409, 1415, 1494, 1495, 1523, 1526, 1569, 1577, 1623, 1668, 1670, 3006, 3010, 3031, 3033, 3037, 3052, 3066, 3074, 3095, 3485, 3486], "permittivity_that_each_adds": [0.13, 0.26, 0.11, 0.23, 0.11, 0.02, 0.11, 0.02, 0.12, 0.01, 0.01, 0.32, 0.24, 0.3, 0.8, 0.0, 0.01, 0.03, 0.01, 0.07, 0.02, 0.12, 0.26, 0.25, 0.0, 0.0, 0.0, 0.0, 0.0, 0.0, 0.0, 0.0, 0.01, 0.0, 0.0, 0.0, 0.0, 0.0, 0.0, 0.0, 0.0, 0.0, 0.0, 0.0, 0.0, 0.0, 0.0, 0.0, 0.0, 0.0, 0.0, 0.0, 0.0, 0.02, 0.0, 0.0, 0.01, 0.0, 0.0, 0.0, 0.0], "other_optical_frequencies_cm-1": [54, 66, 76, 92, 101, 102, 117, 130, 135, 163, 168, 192, 193, 202, 206, 208, 212, 220, 238, 249, 265, 324, 329, 361, 361, 371, 371, 389, 395, 405, 408, 414, 416, 474, 476, 493, 549, 769, 804, 814, 912, 1005, 1007, 1032, 1032, 1035, 1035, 1075, 1075, 1081, 1228, 1232, 1234, 1235, 1322, 1337, 1342, 1352, 1354, 1356, 1384, 1385, 1418, 1419, 1477, 1500, 1507, 1521, 1569, 1574, 1613, 1619, 1637, 1690, 1693, 2996, 2999, 3020, 3031, 3032, 3034, 3045, 3047, 3054, 3057, 3059, 3059, 3093, 3095, 3097, 3483, 3484], "highest_polar_longitudinal_frequency_cm-1": 3492}, "ground_state": {"method": "r²SCAN+rVV10", "program": "dft", "energy_above_hull_meV_per_atom": 45, "magnetic_order": "none"}, "notes_on_the_results": {"notes": ["Of the 3.66 that the ions add to the mean permittivity, 0.80 comes from the vibration at 252 cm⁻¹ (kinetic energy 51% H, 25% N and 21% F), 0.32 from that at 180 cm⁻¹ (35% Sc, 32% F and 15% H) and 0.30 from that at 194 cm⁻¹ (51% F, 22% N and 11% H). The lowest vibration that adds 0.1 or more is at 53 cm⁻¹ (81% F and 14% C), and adds 0.13. The polar vibrations' mean frequency, weighted by what each adds and taken over inverse squares, is 125 cm⁻¹.", "The lowest optical vibration's kinetic energy is 81% F and 14% C, and the highest one's 93% H.", "The structure's symmetry forbids piezoelectricity."]}, "run_times": {"this_property": ["r²SCAN+rVV10 finite-difference Γ-point phonons with their ground state (52 atoms, 3×3×3 k-mesh): 2.8 min on 16 vCPUs (AMD EPYC).", "r²SCAN DFPT permittivity and Born charges with their ground state (52 atoms, 3×3×3 k-mesh, further k-points of its own for the field's response): 15 s on 16 vCPUs (AMD EPYC).", "Together these used 49 vCPU-minutes."]}}